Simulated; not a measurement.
{"material": "Zn0.67Mg0.33O with Ge on 4.17% of the cation sites and compensating vacancies on 4.17% of the cation sites, stress-free", "series": ["Zn0.67Mg0.33O with 2 X on cation sites and 2 cation vacancies, in a cell of 48 formula units, stress-free: the element X changes", "Zn0.67Mg0.33O with n Ge on cation sites and n cation vacancies, in a cell of 48 formula units, stress-free: the number n changes"], "method": "Plane-wave PAW DFT in our DFT code, with static nuclei, in a neutral periodic cell of 48 formula units, Zn28Mg16Ge2O48. Structures were searched with the learned potential PET-MAD, which also proposed the steps, and relaxed on r²SCAN+rVV10's forces at the k-point (¼, ¼, ¼). Values in r²SCAN, PBEsol and LDA are each relaxed again in that functional, on its own lattice, and HSE06's are single points on the r²SCAN+rVV10 structures. Energies, gaps and charges are taken on four k-points that include Γ, after a search for lower electronic states, which also tries spin in the main method, and in the others if the gap is narrow. A gap is between the last filled and the first empty level there, a defect's included. The smooth cutoff is centred at 570 eV, or 510 eV in HSE06. The cell's size and c/a are free, and it keeps its hexagonal or cubic shape. The cations are in one fixed quasi-random arrangement. Coordinations are Hoppe's effective ones, with their weighted bond lengths. PET-MAD tried each compensating vacancy or guest anion on each site in turn, separately in each stress-free phase. The layered structure is the wurtzite's own cell, relaxed with each column's mean buckling held at zero, so it needn't be a minimum. Rock salt and zinc blende have a quasi-random arrangement of their own. Two cells' levels are lined up by the mean electrostatic potential at their O atoms. There is no vibrational, surface or interface energy.", "known_errors": ["The checks against measurements give mean differences, for r²SCAN+rVV10 unless another method is named. Our marks were set beforehand. A value's is in brackets, and changes between compositions or stresses have to be within 50% of their size, with 80% going the right way.", "The lattice constant a, against AlScN and GaScN films: 0.8% off on 13 values (mark 1%); the changes are 31% off; 9 of 9 go the right way. This met our marks.", "The ratio c/a, against AlScN, AlBN, GaScN and ZnMgO films: 0.9% off on 20 values (mark 1.5%); the changes are 33% off; 12 of 12 go the right way. This met our marks.", "The HSE06 gap, against AlScN, AlBN, AlYN and ZnMgO films: 12% off on 13 values (mark 10%); the changes are 39% off; 7 of 8 go the right way. This missed our marks.", "The dopant's share past which rock salt is lower than wurtzite, against where it first appears in films: 33% off on 4 values (mark 25%). This missed our marks. It's 49% against 35 to 40% in AlScN, 37% against 58% in ZnMgO, and 19% against 30% in AlCrN.", "Other dopants weren't checked, nor the effects of vacancies or strain.", "VASP's r²SCAN+rVV10 differs by 1% on 7 energies (of 339 meV per formula unit on average).", "In undoped crystals, on 33 energies (of 350 meV per formula unit on average), the differences from the RPA are 3% for r²SCAN+rVV10, 5% for r²SCAN, 9% for PBEsol, 6% for LDA and 4% for HSE06.", "A doped cell's stress-free phases are searched twice, the second time harder. So a lower form may remain.", "Another quasi-random arrangement of the dopants changed 36 energies between phases by 5% on average, and 27 meV per formula unit at most."], "energy_over_the_wurtzite_phase_meV_per_formula_unit": {"layered hexagonal (held flat)": {"r²SCAN+rVV10": 10.0, "r²SCAN": 22.1, "PBEsol": 22.9, "LDA": 13.5, "HSE06": 35.2, "methods_agree_on_the_sign": "yes"}, "rock salt": {"r²SCAN+rVV10": -43.7, "r²SCAN": 4.2, "PBEsol": 8.3, "LDA": -20.0, "HSE06": 53.2, "methods_agree_on_the_sign": "no"}, "zinc blende": {"r²SCAN+rVV10": 43.9, "r²SCAN": 43.3, "PBEsol": 39.1, "LDA": 40.0, "HSE06": 46.7, "methods_agree_on_the_sign": "yes"}}, "lowest_of_these": {"r²SCAN+rVV10": "rock salt", "r²SCAN": "wurtzite", "PBEsol": "wurtzite", "LDA": "rock salt", "HSE06": "wurtzite"}, "changes": {"from": "ZnO with Mg on 33.3% of the cation sites, stress-free", "the layered hexagonal (held flat) phase's energy over the wurtzite phase's, in meV per formula unit": {"r²SCAN+rVV10": -32.2, "r²SCAN": -31.6, "PBEsol": -32.4, "LDA": -36.4, "HSE06": -32.2, "methods_agree_on_the_sign": "yes"}, "the rock salt phase's energy over the wurtzite phase's, in meV per formula unit": {"r²SCAN+rVV10": -59.2, "r²SCAN": -60.8, "PBEsol": -64.6, "LDA": -70.8, "HSE06": -63.4, "methods_agree_on_the_sign": "yes"}, "the zinc blende phase's energy over the wurtzite phase's, in meV per formula unit": {"r²SCAN+rVV10": 15.5, "r²SCAN": 14.5, "PBEsol": 14.5, "LDA": 16.2, "HSE06": 13.1, "methods_agree_on_the_sign": "yes"}, "the wurtzite phase's gap, in eV": {"r²SCAN+rVV10": -0.39, "r²SCAN": -0.42, "PBEsol": -0.41, "LDA": -0.41, "HSE06": -0.48, "methods_agree_on_the_sign": "yes"}, "the wurtzite phase's last filled and first empty levels, in eV": {"HSE06": [0.56, 0.08]}}, "phases": {"wurtzite": {"search": "PET-MAD relaxed 171 starts, of which 166 kept this phase, and r²SCAN+rVV10 refined 12.", "r²SCAN+rVV10": {"a_A": 3.247, "c_A": 5.124, "c_over_a": 1.578, "mean_u": 0.391, "least_and_most_buckling_of_a_column_A": [0.07, 0.7], "volume_per_cation_site_A3": 23.38, "by_element": {"Zn": {"coordination": 3.9, "bond_A": 1.968, "bader_charge_e": 1.28}, "Mg": {"coordination": 4.0, "bond_A": 1.962, "bader_charge_e": 1.74}, "Ge": {"coordination": 3.9, "bond_A": 1.771, "bader_charge_e": 2.43}, "O": {"coordination": 3.7, "bond_A": 1.95, "bader_charge_e": -1.43}}}, "r²SCAN": {"a_A": 3.255, "c_A": 5.147}, "PBEsol": {"a_A": 3.254, "c_A": 5.15}, "LDA": {"a_A": 3.214, "c_A": 5.084}, "gap_eV": {"r²SCAN+rVV10": 1.64, "r²SCAN": 1.65, "PBEsol": 1.07, "LDA": 1.18, "HSE06": 2.86}, "lowest_sites_found": [{"what": "cation vacancy", "bonded_sites": ["O", "O", "O", "O"], "nearest_dopant_A": 3.2, "nearest_vacancy_A": 4.5}, {"what": "cation vacancy", "bonded_sites": ["O", "O", "O", "O"], "nearest_dopant_A": 3.2, "nearest_vacancy_A": 4.5}]}, "layered hexagonal (held flat)": {"r²SCAN+rVV10": {"a_A": 3.435, "c_A": 4.315, "c_over_a": 1.256, "mean_u": 0.5, "least_and_most_buckling_of_a_column_A": [0.0, 0.0], "volume_per_cation_site_A3": 22.05, "by_element": {"Zn": {"coordination": 4.6, "bond_A": 2.032, "bader_charge_e": 1.3}, "Mg": {"coordination": 4.7, "bond_A": 2.019, "bader_charge_e": 1.74}, "Ge": {"coordination": 4.4, "bond_A": 1.827, "bader_charge_e": 2.46}, "O": {"coordination": 4.4, "bond_A": 2.013, "bader_charge_e": -1.44}}}, "r²SCAN": {"a_A": 3.444, "c_A": 4.328}, "PBEsol": {"a_A": 3.443, "c_A": 4.339}, "LDA": {"a_A": 3.403, "c_A": 4.281}, "gap_eV": {"r²SCAN+rVV10": 1.68, "r²SCAN": 1.72, "PBEsol": 1.16, "LDA": 1.26, "HSE06": 2.91}, "last_filled_and_first_empty_levels'_shifts_from_the_wurtzite_phase_eV": {"HSE06": [0.01, 0.07]}}, "rock salt": {"search": "PET-MAD relaxed 171 starts, of which 171 kept this phase, and r²SCAN+rVV10 refined 2.", "r²SCAN+rVV10": {"a_A": 4.228, "volume_per_cation_site_A3": 18.9, "by_element": {"Zn": {"coordination": 5.9, "bond_A": 2.118, "bader_charge_e": 1.33}, "Mg": {"coordination": 5.9, "bond_A": 2.095, "bader_charge_e": 1.75}, "Ge": {"coordination": 5.9, "bond_A": 1.918, "bader_charge_e": 2.48}, "O": {"coordination": 5.6, "bond_A": 2.097, "bader_charge_e": -1.46}}}, "r²SCAN": {"a_A": 4.24}, "PBEsol": {"a_A": 4.243}, "LDA": {"a_A": 4.191}, "gap_eV": {"r²SCAN+rVV10": 2.41, "r²SCAN": 2.4, "PBEsol": 1.68, "LDA": 1.91, "HSE06": 3.61}, "last_filled_and_first_empty_levels'_shifts_from_the_wurtzite_phase_eV": {"HSE06": [-0.13, 0.62]}, "lowest_sites_found": [{"what": "cation vacancy", "bonded_sites": ["O", "O", "O", "O", "O", "O"], "nearest_dopant_A": 4.2, "nearest_vacancy_A": 7.3}, {"what": "cation vacancy", "bonded_sites": ["O", "O", "O", "O", "O", "O"], "nearest_dopant_A": 4.2, "nearest_vacancy_A": 7.3}]}, "zinc blende": {"search": "PET-MAD relaxed 171 starts, of which 171 kept this phase, and r²SCAN+rVV10 refined 18.", "r²SCAN+rVV10": {"a_A": 4.55, "volume_per_cation_site_A3": 23.55, "by_element": {"Zn": {"coordination": 3.9, "bond_A": 1.961, "bader_charge_e": 1.27}, "Mg": {"coordination": 3.9, "bond_A": 1.956, "bader_charge_e": 1.73}, "Ge": {"coordination": 4.0, "bond_A": 1.773, "bader_charge_e": 2.42}, "O": {"coordination": 3.7, "bond_A": 1.945, "bader_charge_e": -1.42}}}, "r²SCAN": {"a_A": 4.564}, "PBEsol": {"a_A": 4.564}, "LDA": {"a_A": 4.507}, "gap_eV": {"r²SCAN+rVV10": 1.5, "r²SCAN": 1.55, "PBEsol": 1.0, "LDA": 1.1, "HSE06": 2.68}, "last_filled_and_first_empty_levels'_shifts_from_the_wurtzite_phase_eV": {"HSE06": [0.01, -0.16]}, "lowest_sites_found": [{"what": "cation vacancy", "bonded_sites": ["O", "O", "O", "O"], "nearest_dopant_A": 3.2, "nearest_vacancy_A": 4.6}, {"what": "cation vacancy", "bonded_sites": ["O", "O", "O", "O"], "nearest_dopant_A": 3.2, "nearest_vacancy_A": 4.6}]}}, "r²SCAN+rVV10_structure_of_the_wurtzite_phase": {"cell_A": [[9.74, 0.0, 0.0], [0.0, 11.246, 0.0], [0.0, 0.0, 10.247]], "fractional_positions": {"Zn": "0.9998 0.9992 0.9975; 0.1706 0.2477 0.0013; 0.0021 0.1654 0.2541; 0.9991 0.9954 0.5025; 0.1651 0.2560 0.4994; 0.0069 0.1644 0.7517; 0.1728 0.4144 0.7510; 0.1668 0.9222 0.2555; 0.9952 0.6672 0.7473; 0.1674 0.9134 0.7496; 0.3322 0.1683 0.2569; 0.5014 0.4162 0.2605; 0.5009 0.2520 0.5011; 0.3370 0.5007 0.0017; 0.4969 0.7537 0.9962; 0.5003 0.9199 0.2527; 0.5040 0.7461 0.5008; 0.5022 0.9102 0.7477; 0.8322 0.2432 0.0050; 0.6682 0.1680 0.2541; 0.6657 0.9987 0.5026; 0.8369 0.2532 0.4966; 0.6622 0.1680 0.7524; 0.6564 0.4987 0.0031; 0.8330 0.9211 0.2538; 0.6758 0.5067 0.4973; 0.8206 0.7451 0.5037; 0.8319 0.9133 0.7471", "Mg": "0.1697 0.4171 0.2526; 0.9991 0.5009 0.9856; 0.1647 0.7498 0.9934; 0.1645 0.7474 0.5031; 0.3323 0.0010 0.9985; 0.4981 0.2520 0.0030; 0.3347 0.9974 0.5040; 0.3344 0.1658 0.7492; 0.5021 0.4198 0.7454; 0.3350 0.6664 0.2529; 0.3295 0.5004 0.5014; 0.3371 0.6670 0.7502; 0.6666 0.0005 0.9969; 0.8350 0.4176 0.2636; 0.8327 0.7511 0.9853; 0.6619 0.6662 0.2199", "Ge": "0.9987 0.6695 0.2508; 0.8334 0.4153 0.7510", "O": "0.0006 0.9989 0.1919; 0.1651 0.2510 0.1931; 0.0001 0.1624 0.4468; 0.1801 0.4113 0.4359; 0.0007 0.0011 0.6950; 0.1681 0.2498 0.6948; 0.0002 0.1676 0.9438; 0.1675 0.4160 0.9492; 0.9981 0.5183 0.1909; 0.1526 0.7403 0.1923; 0.9979 0.6833 0.4188; 0.1683 0.9139 0.4448; 0.9890 0.4902 0.7312; 0.1654 0.7451 0.6943; 0.9994 0.6673 0.9437; 0.1669 0.9158 0.9447; 0.3304 0.0013 0.1915; 0.4999 0.2496 0.1951; 0.3350 0.1635 0.4483; 0.5024 0.4209 0.4534; 0.3319 0.0004 0.6952; 0.4994 0.2517 0.6956; 0.3357 0.1666 0.9415; 0.4987 0.4149 0.9373; 0.3357 0.5012 0.1941; 0.4895 0.7566 0.1941; 0.3286 0.6663 0.4416; 0.5005 0.9175 0.4432; 0.3334 0.5008 0.6942; 0.4900 0.7531 0.6862; 0.3306 0.6671 0.9434; 0.4994 0.9203 0.9424; 0.6690 0.0011 0.1896; 0.8380 0.2537 0.1946; 0.6688 0.1661 0.4465; 0.8295 0.4133 0.4480; 0.6684 0.0045 0.6959; 0.8378 0.2618 0.7030; 0.6647 0.1685 0.9451; 0.8278 0.4126 0.9297; 0.6700 0.4908 0.1959; 0.8539 0.7467 0.1891; 0.6658 0.6667 0.4207; 0.8315 0.9154 0.4425; 0.6838 0.4804 0.6956; 0.8431 0.7538 0.6873; 0.6662 0.6673 0.0048; 0.8325 0.9183 0.9425"}}, "run_times": ["one phase's search with PET-MAD, and its r²SCAN+rVV10 relaxations in our DFT code, 6 runs (94 atoms): 365 to 1,174 s each on 8 vCPUs (AMD EPYC, AMD EPYC 9755).", "one route's r²SCAN+rVV10 relaxations and elastic bands in our DFT code, with starts and steps from PET-MAD (94 atoms): 881 s on 8 vCPUs (AMD EPYC 9755).", "r²SCAN+rVV10 single points in our DFT code, with a search for lower electronic states and Bader charges (94 atoms): 717 s on 8 vCPUs (AMD EPYC 9755).", "the phases, bands and saddle relaxed again in r²SCAN, in our DFT code, with steps from PET-MAD (94 atoms): 531 s on 8 vCPUs (AMD EPYC 9755).", "r²SCAN single points in our DFT code, with a search for lower electronic states (94 atoms): 176 s on 8 vCPUs (AMD EPYC 9755).", "the phases, bands and saddle relaxed again in PBEsol, in our DFT code, with steps from PET-MAD (94 atoms): 562 s on 8 vCPUs (AMD EPYC 9755).", "PBEsol single points in our DFT code, with a search for lower electronic states (94 atoms): 143 s on 8 vCPUs (AMD EPYC 9755).", "the phases, bands and saddle relaxed again in LDA, in our DFT code, with steps from PET-MAD (94 atoms): 428 s on 8 vCPUs (AMD EPYC 9755).", "LDA single points in our DFT code, with a search for lower electronic states (94 atoms): 97 s on 8 vCPUs (AMD EPYC 9755).", "HSE06 single points in our DFT code, with a search for lower electronic states (94 atoms): 42 s on one H100."]}